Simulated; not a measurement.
{"formula": "Zr2CoAu", "space_group": "Amm2", "property": "relaxed structure and formation energy", "method": {"name": "r²SCAN", "program": "our DFT code", "known_error": "On magnetic metals in our tests, it missed measured formation enthalpies by 0.08 eV per atom and volumes by 2% on average. Its competing phases and elements may have used any of our builds. Put on one zero, their energies agreed within 0.13 meV per atom in nine of ten, but about one magnetic run in fifty ended in another state."}, "notes": ["A learned potential took the relaxation's first steps, and DFT finished it. No distortion of lower symmetry was looked for, except any that an order of spins or orbitals brings, so the crystal may be unstable against one.", "The values with spin–orbit coupling rest on a further run, with no atom moved and the spins started along c. All the others leave it out. In our tests on six compounds, our DFT code and VASP differed by 0.01 eV per atom on average in the coupling's effect on the formation energy.", "The hull is built from a list of measured and predicted phases of these elements, in the same method. Most of those were relaxed by a learned potential and then loosely by DFT, which in a few left the potential's cell as it was.", "In our tests the cohesive energies of 22 transition metals missed by 0.4 eV per atom on average, and a compound carries its elements' errors in proportion.", "The states at the Fermi level are averaged over about 0.1 eV.", "A label such as Zr1 counts that element's sites, in the structure's order.", "The formation energy is relative to ω-Zr (lower in r²SCAN than its usual form), ferromagnetic fcc Co (lower in r²SCAN than its usual form) and fcc Au.", "Our list of phases has no other structure of this formula, so none was compared.", "r²SCAN puts the magnetic metals Cr, Fe and Co too low in energy beside many of their compounds, so one that has been made can seem unstable, most of all where that element is among its competing phases. In our tests, the formation energies of CoSb, Co₂P, Zr₂Co, HfCo₂, FeGe, FeSi and Cr₃Si lay about 0.1 to 0.2 eV per atom above measured ones, but those of Pt's alloys with Cr or Fe (CrPt₃, FePt, FePt₃ and Fe₃Pt) lay about as far below.", "r²SCAN can give a metal moments that are too large, or that the real one lacks, and can choose the wrong order."], "values": {"formation_energy_eV_per_atom": -0.392, "energy_above_hull_meV_per_atom": 66, "cohesive_energy_eV_per_atom": 5.27, "band_gap_eV": 0.0, "states_at_fermi_level_per_eV_per_atom": 0.4, "unenhanced_sommerfeld_coefficient_mJ_per_K2_per_mol_of_atoms": 0.94, "density_g_per_cm3": 9.8, "volume_Å3_per_atom": 18.57, "magnetic_order": "antiferromagnetic", "kind_of_order_is_decided_in_this_method": true, "net_moment_μB_per_formula_unit": 0.0, "formation_energy_with_spin_orbit_eV_per_atom": -0.426, "band_gap_with_spin_orbit_eV": 0.0, "states_at_fermi_level_with_spin_orbit_per_eV_per_atom": 0.41, "dimensions_of_bonding": 3, "is_polar": true, "nearest_neighbours_Å": {"Zr–Co": 2.65, "Co–Au": 2.8}, "neighbours": {"Zr1": "3 Co (1 at 2.65 and 2 at 3.03 Å), 4 Au at 2.81 Å and 6 Zr (2 at 3.36 and 4 at 3.47 Å)", "Zr2": "4 Co at 2.76 Å, 3 Au at 2.86 Å and 6 Zr (2 at 3.36 and 4 at 3.47 Å)", "Co": "7 Zr (1 at 2.65, 4 at 2.76 and 2 at 3.03 Å) and 2 Au at 2.80 Å", "Au": "2 Co at 2.80 Å, 7 Zr (4 at 2.81 and 3 at 2.86 Å) and 2 Au at 3.36 Å"}, "shortest_distances_of_other_pairs_Å": {"Co–Co": 3.36}, "lowest_mixture_of_other_formulas": [{"formula": "ZrAu", "space_group": "P4/nmm", "share_of_atoms": 0.5, "formation_energy_eV_per_atom": -0.599, "structure_is_by_analogy": true}, {"formula": "ZrCo", "space_group": "Pm-3m", "share_of_atoms": 0.5, "formation_energy_eV_per_atom": -0.318, "structure_is_from": "the Materials Project"}], "energy_above_that_mixture_meV_per_atom": 66}, "structure": {"cell": {"a": 4.27, "b": 3.362, "c": 10.347}, "sites": [["Zr", "2a", 0, 0, 0], ["Zr", "2b", 0.5, 0, 0.2918], ["Co", "2a", 0, 0, 0.7438], ["Au", "2b", 0.5, 0, 0.5686]], "relaxed_in": "r²SCAN", "before_relaxation": {"source": "a calculated one from the Alexandria database", "space_group": "Amm2", "cell": {"a": 4.197, "b": 3.437, "c": 10.392}, "sites": [["Zr", "2a", 0, 0, 0], ["Zr", "2b", 0.5, 0, 0.2979], ["Co", "2a", 0, 0, 0.754], ["Au", "2b", 0.5, 0, 0.5765]]}}, "run_times": {"relaxation_and_ground_state": ["The learned potential PET-OMat, first guess at the structure, which DFT may not use (4 atoms): 8 s on 4 vCPUs (AMD EPYC).", "Our DFT code, r²SCAN single point, 10 runs: from 8 s (4 atoms, 432 k-points, spin-polarised, light settings) to 28 s (8 atoms, 216 k-points, spin-polarised, light settings) on 4 vCPUs (AMD EPYC), summing to 2.8 min.", "Our DFT code, r²SCAN single point, 6 runs (spin-polarised): from 16 s (8 atoms, 270 k-points, light settings) to 52 s (8 atoms, 1,500 k-points) on 16 vCPUs (AMD EPYC), summing to 2.8 min.", "Our DFT code, r²SCAN relaxation, 3 runs (spin-polarised): from 16 s (4 atoms, 540 k-points, 6 steps) to 46 s (4 atoms, 3,000 k-points, 5 steps) on 16 vCPUs (AMD EPYC), summing to 83 s.", "Our DFT code, r²SCAN single point with band energies (8 atoms, 1,500 k-points, bands at 274 k-points, spin-polarised): 40 s on 16 vCPUs (AMD EPYC).", "Our DFT code, r²SCAN single point with density of states (8 atoms, 144 k-points, 1,152-point k-mesh for the density of states, spin-polarised): 20 s on 16 vCPUs (AMD EPYC).", "Our DFT code, r²SCAN+SOC single point with density of states (8 atoms, 144 k-points, 1,152-point k-mesh for the density of states): 41 s on 16 vCPUs (AMD EPYC).", "Together these used 1.8 vCPU-hours."]}}